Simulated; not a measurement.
{"material": "P6₃/mmc Zr₃Al₃C₅(0001) on Fm-3m Ir(111)", "family": "joints between two conductors", "design": {"substrate": "Ir", "film": "Zr3Al3C5", "fit": 1}, "method": "One abrupt interface between two stoichiometric slabs in vacuum, at 0 K, with the film strained to the substrate. Indices are on the axes of each space group's standard setting. Each crystal was relaxed beforehand in r²SCAN+rVV10 in VASP. The learned potential PET-MAD ranked its faces and endings, and with D3 chose the arrangement, and but for magnetic metals and some other magnets set the film's thinning and inner displacements and each slab's far face, which DFT holds as they are. r²SCAN+rVV10 in our DFT code (PAW, 480 eV, dipole correction) relaxed up to 6 Å on each side of the interface, and the same atoms of each slab alone, for up to three pairs of endings. The values are those of the pair with the highest work of separation less the cost of its two cuts, which is the potential's less what the bare slabs gain in DFT.", "check_against_measurements": {"summary": "The works were compared with published values for 30 pairs. The 6 pairs of solid elements, whose values rest on estimated surface energies, were 0.27 J/m² off (root mean square), but the 24 of a metal on a carbide, nitride or boride, mostly measured as liquid drops and then raised by 28% (the median by which the solid metals' calculated surface energies exceed their liquids' measured surface tensions), were 1.3 J/m² too high on average, and their differences hardly beat predicting none (1.15 against 1.26 J/m²). The work functions of 41 faces, nearly all of elements, were 0.31 eV off, and 0.11 eV too low on average. Works between other compounds, and the distance, are unchecked. About a fifth of the library was added after this comparison: most of its magnets, ordered alloys and semimetals, every crystal of over 24 atoms, and those with Pr, Nd or a noble gas.", "properties": {"work of separation": {"bar": "missed, with an error in a change of 1.18 J/m², against a bar of 0.45 and 1.44 for predicting no change", "least_change_taken_as_resolved": "1.45 J/m²"}, "contact potential": {"bar": "missed, with an error in a change of 0.41 eV, against a bar of 0.30 and 0.82 for predicting no change", "least_change_taken_as_resolved": "0.45 eV"}}}, "warnings": ["Nothing tests how far the two crystals would react in time, or whether this interface could be grown. Other faces, endings or oxygen contents can give very different values."], "caution": "Some of these results are doubtful; see the notes after them.", "substrate": {"formula": "Ir", "space_group": "Fm-3m", "lattice_lengths_A": [3.833, 3.833, 3.833], "face": "(111)", "cells_in_the_ending": 1, "outer_planes_before_relaxing": "Ir, Ir at 2.2 Å", "bare_work_function_eV": 5.63}, "film": {"formula": "Zr3Al3C5", "space_group": "P6_3/mmc", "lattice_lengths_A": [3.344, 3.344, 27.586], "face": "(0001)", "cells_in_the_ending": 1, "outer_planes_before_relaxing": "Al, C at 0.7 Å, Zr at 2.3 Å", "on_the_relaxed_bare_face": "each element's outermost atom lies at a depth of 0.0 Å for Al, 0.6 Å for C and 2.3 Å for Zr", "note": "The lattice lengths are the unstrained crystal's, and the bare levels the strained film's.", "bare_work_function_eV": 3.32}, "fit": "9 cells of Zr₃Al₃C₅(0001) on 13 of Ir(111), with [1-210] along [3-41], in 82.7 Å² and 177 atoms; the film is strained by −2.6% and −2.6% in the plane and +1.6% along its normal", "values": {"work_of_separation_J_per_m2": 4.34, "shortest_distance_across_A": 2.42, "contact_potential_eV": -2.31}, "standard_errors": {}, "definitions": {"work_of_separation_J_per_m2": "The energy to part the interface into two relaxed slabs, with the film still strained.", "shortest_distance_across_A": "The shortest distance between an atom of the substrate and one of the film.", "contact_potential_eV": "The film's work function less the substrate's, on the bare faces that join."}, "search": ["the learned potential PET-MAD, with D3's dispersion, relaxed 32 placings of 2 pairs of endings, and has a work of separation of 4.18 J/m² for this one", "Zr₃Al₃C₅ ends, before relaxing and in one cell of its face, in Al, C at 0.7 Å, Zr at 2.3 Å"], "other_endings": [], "bonding": "shortest distance across 2.42 Å (Al–Ir, the film's atom first); contacts within 1.17 times their covalent radii and 0.7 Å of both atoms' shortest: Al–Ir 23.0 per nm² at 2.42–2.92 Å", "structure": {"cell_A": [[-2.71, 9.388, 0.0], [-6.775, -7.041, 0.0], [0.0, 0.0, 40.32]], "symbols": "Ir Ir Ir Ir Ir Ir Ir Ir Ir Ir Ir Ir Ir Ir Ir Ir Ir Ir Ir Ir Ir Ir Ir Ir Ir Ir Ir Ir Ir Ir Ir Ir Ir Ir Ir Ir Ir Ir Ir Ir Ir Ir Ir Ir Ir Ir Ir Ir Ir Ir Ir Ir Ir Ir Ir Ir Ir Ir Ir Ir Ir Ir Ir Ir Ir Ir Ir Ir Ir Ir Ir Ir Ir Ir Ir Ir Ir Ir Al C Al C Zr C Zr C Zr C Al Al C Al C Zr C Zr C Zr C Al Al C Al C Zr C Zr C Zr C Al Al C Al C Zr C Zr C Zr C Al Al C Al C Zr C Zr C Zr C Al Al C Al C Zr C Zr C Zr C Al Al C Al C Zr C Zr C Zr C Al Al C Al C Zr C Zr C Zr C Al Al C Al C Zr C Zr C Zr C Al", "substrate_atoms": 78, "positions_from_the_learned_potential_A": [[-4.06, -3.91, 7.37], [-5.42, -3.13, 9.53], [-5.42, -4.69, 11.73], [-4.05, -3.92, 13.97], [-5.41, -3.12, 16.12], [-5.44, -4.67, 18.36], [-5.42, -1.57, 7.37], [-6.77, -0.78, 9.53], [-6.78, -2.35, 11.73], [-5.42, -1.55, 13.95], [-6.79, -0.78, 16.1], [-6.78, -2.34, 18.28], [-6.77, 0.78, 7.37], [-8.13, 1.56, 9.53], [-8.13, 0.0, 11.73], [-6.78, 0.8, 13.97], [-8.14, 1.56, 16.16], [-8.12, -0.01, 18.32], [-2.71, -1.57, 7.37], [-4.06, -0.78, 9.53], [-4.07, -2.35, 11.73], [-2.71, -1.56, 13.98], [-4.07, -0.75, 16.14], [-4.08, -2.34, 18.33], [-4.06, 0.78, 7.37], [-5.42, 1.56, 9.53], [-5.42, 0.0, 11.73], [-4.07, 0.8, 13.98], [-5.43, 1.58, 16.19], [-5.43, -0.02, 18.33], [-5.42, 3.13, 7.37], [-6.77, 3.91, 9.53], [-6.78, 2.35, 11.73], [-5.42, 3.14, 13.99], [-6.76, 3.92, 16.22], [-6.78, 2.33, 18.45], [-1.35, 0.78, 7.37], [-2.71, 1.56, 9.53], [-2.71, 0.0, 11.73], [-1.35, 0.78, 13.98], [-2.7, 1.57, 16.17], [-2.72, -0.0, 18.4], [-2.71, 3.13, 7.37], [-4.06, 3.91, 9.53], [-4.07, 2.35, 11.73], [-2.72, 3.13, 13.97], [-4.07, 3.9, 16.22], [-4.05, 2.35, 18.47], [-4.06, 5.48, 7.37], [-5.42, 6.26, 9.53], [-5.42, 4.69, 11.73], [-4.08, 5.47, 13.98], [-5.42, 6.26, 16.18], [-5.42, 4.71, 18.52], [-8.13, 3.13, 7.37], [-6.77, -5.48, 9.53], [0.0, 0.0, 11.73], [-8.11, 3.13, 13.98], [-6.75, -5.48, 16.15], [-6.78, -7.04, 18.41], [-6.77, -3.91, 7.37], [-1.35, 3.91, 9.53], [-1.36, 2.35, 11.73], [-6.76, -3.92, 13.96], [-1.34, 3.9, 16.11], [-1.35, 2.37, 18.34], [-8.13, -1.57, 7.37], [-2.71, 6.26, 9.53], [-2.71, 4.69, 11.73], [-8.14, -1.57, 13.95], [-2.72, 6.24, 16.14], [-2.68, 4.71, 18.34], [-2.71, 7.82, 7.37], [-1.35, -0.78, 9.53], [-4.07, 7.04, 11.73], [-2.72, 7.82, 13.98], [-1.36, -0.78, 16.17], [-4.06, 7.04, 18.4], [-3.28, -1.37, 32.95], [-2.82, 0.46, 32.71], [-2.82, 0.46, 30.74], [-3.27, -1.36, 29.84], [-4.63, -0.06, 28.4], [-2.82, 0.46, 27.13], [-3.27, -1.37, 25.7], [-4.62, -0.06, 24.33], [-2.81, 0.46, 22.97], [-3.27, -1.38, 21.56], [-4.57, -0.07, 20.65], [-6.44, -0.59, 32.95], [-5.99, 1.24, 32.71], [-5.98, 1.25, 30.74], [-6.44, -0.58, 29.84], [-7.79, 0.72, 28.4], [-5.98, 1.24, 27.13], [-6.43, -0.58, 25.7], [-7.79, 0.73, 24.33], [-5.98, 1.24, 22.98], [-6.41, -0.58, 21.59], [-7.76, 0.73, 20.66], [-2.82, 7.24, 32.95], [-9.15, 2.02, 32.71], [-9.15, 2.03, 30.74], [-2.82, 7.24, 29.84], [-1.47, -0.84, 28.4], [-9.15, 2.03, 27.13], [-2.82, 7.24, 25.7], [-1.47, -0.85, 24.33], [-9.15, 2.02, 22.97], [-2.81, 7.25, 21.56], [-1.46, -0.84, 20.59], [-4.18, 1.76, 32.95], [-3.73, 3.58, 32.71], [-3.73, 3.59, 30.74], [-4.18, 1.77, 29.84], [-5.53, 3.07, 28.4], [-3.73, 3.59, 27.13], [-4.18, 1.76, 25.7], [-5.53, 3.07, 24.33], [-3.72, 3.59, 22.97], [-4.17, 1.77, 21.53], [-5.52, 3.06, 20.63], [-7.34, 2.54, 32.95], [-6.89, 4.37, 32.71], [-6.89, 4.37, 30.74], [-7.34, 2.55, 29.84], [-5.98, -5.54, 28.4], [-6.89, 4.37, 27.13], [-7.34, 2.55, 25.7], [-5.98, -5.54, 24.33], [-6.89, 4.37, 22.98], [-7.33, 2.54, 21.53], [-6.01, -5.58, 20.64], [-1.02, 0.98, 32.95], [-7.34, -4.24, 32.71], [-7.34, -4.23, 30.74], [-1.02, 0.98, 29.84], [-2.37, 2.29, 28.4], [-7.34, -4.23, 27.13], [-1.02, 0.98, 25.7], [-2.38, 2.29, 24.33], [-7.34, -4.24, 22.98], [-1.02, 0.98, 21.57], [-2.37, 2.3, 20.64], [-5.08, 4.89, 32.95], [-4.63, 6.71, 32.71], [-4.63, 6.72, 30.74], [-5.08, 4.9, 29.84], [-3.73, -3.19, 28.4], [-4.63, 6.72, 27.13], [-5.08, 4.89, 25.7], [-3.72, -3.2, 24.33], [-4.64, 6.73, 22.97], [-5.09, 4.89, 21.51], [-3.75, -3.22, 20.65], [-5.53, -3.72, 32.95], [-5.08, -1.89, 32.71], [-5.08, -1.88, 30.74], [-5.53, -3.71, 29.84], [-6.89, -2.41, 28.4], [-5.08, -1.89, 27.13], [-5.53, -3.71, 25.7], [-6.89, -2.41, 24.34], [-5.08, -1.88, 22.98], [-5.54, -3.73, 21.57], [-6.89, -2.4, 20.7], [-1.92, 4.11, 32.95], [-8.24, -1.11, 32.71], [-8.24, -1.1, 30.74], [-1.92, 4.11, 29.84], [-3.27, 5.42, 28.4], [-8.24, -1.1, 27.13], [-1.92, 4.11, 25.7], [-3.28, 5.42, 24.33], [-8.25, -1.11, 22.98], [-1.93, 4.13, 21.57], [-3.3, 5.46, 20.64]], "relaxed_positions_A": [[-4.06, -3.91, 7.37], [-5.42, -3.13, 9.53], [-5.42, -4.69, 11.73], [-4.05, -3.91, 13.95], [-5.41, -3.12, 16.13], [-5.43, -4.68, 18.36], [-5.42, -1.57, 7.37], [-6.77, -0.78, 9.53], [-6.78, -2.35, 11.73], [-5.41, -1.55, 13.94], [-6.78, -0.77, 16.12], [-6.78, -2.35, 18.28], [-6.77, 0.78, 7.37], [-8.13, 1.56, 9.53], [-8.13, 0.0, 11.73], [-6.77, 0.8, 13.94], [-8.14, 1.57, 16.16], [-8.13, -0.01, 18.32], [-2.71, -1.57, 7.37], [-4.06, -0.78, 9.53], [-4.07, -2.35, 11.73], [-2.71, -1.56, 13.96], [-4.07, -0.76, 16.15], [-4.08, -2.34, 18.33], [-4.06, 0.78, 7.37], [-5.42, 1.56, 9.53], [-5.42, 0.0, 11.73], [-4.07, 0.8, 13.95], [-5.43, 1.58, 16.18], [-5.43, -0.02, 18.33], [-5.42, 3.13, 7.37], [-6.77, 3.91, 9.53], [-6.78, 2.35, 11.73], [-5.42, 3.14, 13.96], [-6.76, 3.92, 16.19], [-6.79, 2.33, 18.41], [-1.35, 0.78, 7.37], [-2.71, 1.56, 9.53], [-2.71, 0.0, 11.73], [-1.35, 0.79, 13.96], [-2.71, 1.57, 16.17], [-2.72, 0.0, 18.39], [-2.71, 3.13, 7.37], [-4.06, 3.91, 9.53], [-4.07, 2.35, 11.73], [-2.72, 3.14, 13.95], [-4.07, 3.91, 16.19], [-4.06, 2.35, 18.43], [-4.06, 5.48, 7.37], [-5.42, 6.26, 9.53], [-5.42, 4.69, 11.73], [-4.07, 5.47, 13.95], [-5.42, 6.27, 16.17], [-5.43, 4.7, 18.45], [-8.13, 3.13, 7.37], [-6.77, -5.48, 9.53], [0.0, 0.0, 11.73], [-8.12, 3.13, 13.96], [-6.77, -5.48, 16.16], [-6.78, -7.04, 18.39], [-6.77, -3.91, 7.37], [-1.35, 3.91, 9.53], [-1.36, 2.35, 11.73], [-6.77, -3.91, 13.94], [-1.35, 3.91, 16.13], [-1.35, 2.36, 18.34], [-8.13, -1.57, 7.37], [-2.71, 6.26, 9.53], [-2.71, 4.69, 11.73], [-8.13, -1.56, 13.94], [-2.72, 6.26, 16.15], [-2.69, 4.7, 18.35], [-2.71, 7.82, 7.37], [-1.35, -0.78, 9.53], [-4.07, 7.04, 11.73], [-2.71, 7.83, 13.96], [-1.36, -0.78, 16.17], [-4.06, 7.04, 18.38], [-3.28, -1.38, 32.96], [-2.83, 0.45, 32.71], [-2.82, 0.46, 30.75], [-3.28, -1.37, 29.85], [-4.63, -0.07, 28.41], [-2.82, 0.45, 27.13], [-3.28, -1.37, 25.71], [-4.63, -0.06, 24.35], [-2.81, 0.46, 22.97], [-3.27, -1.38, 21.59], [-4.56, -0.08, 20.64], [-6.44, -0.59, 32.96], [-5.99, 1.23, 32.71], [-5.99, 1.24, 30.75], [-6.44, -0.59, 29.85], [-7.79, 0.72, 28.41], [-5.99, 1.24, 27.13], [-6.44, -0.59, 25.71], [-7.79, 0.72, 24.35], [-5.98, 1.23, 22.98], [-6.42, -0.58, 21.6], [-7.76, 0.73, 20.65], [-2.83, 7.23, 32.96], [-9.15, 2.01, 32.71], [-9.15, 2.02, 30.75], [-2.82, 7.24, 29.85], [-1.47, -0.85, 28.41], [-9.15, 2.02, 27.13], [-2.82, 7.24, 25.71], [-1.47, -0.85, 24.34], [-9.15, 2.01, 22.97], [-2.82, 7.25, 21.59], [-1.46, -0.83, 20.58], [-4.18, 1.75, 32.96], [-3.73, 3.58, 32.71], [-3.73, 3.59, 30.75], [-4.18, 1.76, 29.85], [-5.54, 3.06, 28.41], [-3.73, 3.58, 27.13], [-4.18, 1.76, 25.71], [-5.53, 3.07, 24.34], [-3.72, 3.59, 22.97], [-4.17, 1.77, 21.55], [-5.52, 3.06, 20.6], [-7.34, 2.54, 32.96], [-6.89, 4.36, 32.71], [-6.89, 4.37, 30.75], [-7.34, 2.54, 29.85], [-5.99, -5.54, 28.41], [-6.89, 4.37, 27.13], [-7.34, 2.54, 25.7], [-5.98, -5.54, 24.34], [-6.9, 4.36, 22.97], [-7.33, 2.54, 21.55], [-6.04, -5.59, 20.62], [-1.02, 0.97, 32.96], [-7.34, -4.25, 32.71], [-7.34, -4.24, 30.75], [-1.02, 0.98, 29.85], [-2.37, 2.28, 28.41], [-7.34, -4.24, 27.13], [-1.02, 0.98, 25.71], [-2.38, 2.28, 24.34], [-7.33, -4.25, 22.98], [-1.03, 0.98, 21.59], [-2.37, 2.3, 20.63], [-5.08, 4.88, 32.96], [-4.63, 6.71, 32.71], [-4.63, 6.71, 30.75], [-5.08, 4.89, 29.85], [-3.73, -3.2, 28.41], [-4.63, 6.71, 27.13], [-5.08, 4.89, 25.7], [-3.72, -3.2, 24.34], [-4.64, 6.72, 22.97], [-5.09, 4.89, 21.52], [-3.76, -3.22, 20.64], [-5.54, -3.72, 32.96], [-5.08, -1.9, 32.71], [-5.08, -1.89, 30.75], [-5.54, -3.72, 29.85], [-6.89, -2.41, 28.41], [-5.08, -1.89, 27.13], [-5.53, -3.72, 25.71], [-6.89, -2.41, 24.35], [-5.08, -1.89, 22.98], [-5.55, -3.73, 21.58], [-6.9, -2.41, 20.7], [-1.92, 4.1, 32.96], [-8.25, -1.12, 32.71], [-8.24, -1.11, 30.75], [-1.92, 4.11, 29.85], [-3.28, 5.41, 28.41], [-8.24, -1.11, 27.13], [-1.92, 4.11, 25.71], [-3.28, 5.41, 24.34], [-8.25, -1.11, 22.98], [-1.93, 4.13, 21.58], [-3.3, 5.48, 20.63]], "largest_force_eV_per_A": 0.041}, "notes_on_the_results": {"warnings": ["Zr₃Al₃C₅ has few states at its Fermi level, which its faces, strain or doping can therefore move, and it's calculated without spin–orbit coupling."]}, "run_times": ["structure search with the learned potential PET-MAD and D3 (177 atoms): 268 s on 16 vCPUs (AMD EPYC).", "r²SCAN+rVV10 relaxation of a slab in our DFT code, 3 runs (78 to 177 atoms): 86 to 634 s each on 16 vCPUs (Intel Xeon).", "r²SCAN+rVV10 single point of a slab in our DFT code (177 atoms): 404 s on 60 vCPUs (Intel Xeon).", "r²SCAN+rVV10 single point of a slab in our DFT code, 2 runs (78 to 99 atoms): 117 to 126 s each on 16 vCPUs (Intel Xeon)."]}